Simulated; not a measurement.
{"formula": "Ga2AsP", "space_group": "I-42d", "property": "piezoelectric response", "method": {"name": "r²SCAN, from the Berry phases and stresses of strained cells, the Born charges and the vibrations at Γ, at 0 K", "program": "dft", "known_error": "In our tests of r²SCAN on three crystals like wurtzite, d₃₃ was 2 to 20% from the measured one, and a soft crystal's coefficients, or those whose electrons' and atoms' parts largely cancel, can be much further off."}, "notes": ["The coefficients are the independent ones of one domain, in Voigt's notation, with x along a and y in the plane of a and b. e is for a held strain, and d for a free crystal.", "The remaining notes are on the crystal's structure and ground state.", "The gap in r²SCAN is typically 20 to 30% too narrow, by our tests."], "caution": "Some of these results are doubtful; see the notes after them.", "structure": {"cell": {"a": 5.558, "c": 11.105}, "sites": [["Ga", "8d", 0.2621, 0.25, 0.125], ["As", "4a", 0, 0, 0], ["P", "4b", 0, 0, 0.5]], "relaxed_in": "r²SCAN", "starting_structure": "a calculated one from the Alexandria database"}, "values": {"largest_longitudinal_e_C_per_m2": 0.22, "largest_longitudinal_d_pC_per_N": 1.7, "largest_shear_d_pC_per_N": 2.9, "size_of_hydrostatic_d_pC_per_N": 0.0, "largest_longitudinal_g_mV_m_per_N": 15.0, "largest_thickness_coupling_k2_percent": 0.3, "largest_shear_thickness_coupling_k2_percent": 0.5, "largest_clamped_film_e31f_C_per_m2": 0.19, "largest_harvesting_figure_GPa": 0.3, "e_C_per_m2": {"e14": 0.19, "e36": 0.19}, "d_pC_per_N": {"d14": 2.8, "d36": 2.9}, "elastic_constants_GPa": {"C11": 130, "C12": 55.2, "C13": 55.5, "C33": 129, "C44": 66.8, "C66": 66.5}}, "ground_state": {"method": "r²SCAN", "program": "dft", "energy_above_hull_meV_per_atom": 3, "magnetic_order": "none"}, "notes_on_the_results": {"notes": ["The longitudinal e is largest in size along (x, y, z) = (0.58, 0.58, 0.58), at +0.22 C/m². Of that, +0.89 comes from the electrons with the atoms held, and −0.67 from the atoms' shifts.", "A plate's most nearly longitudinal thickness vibration has a coupling k² of up to 0.3%, with the plate's normal along (x, y, z) = (0.58, 0.58, 0.58). Along it, the static permittivity with the cell held is 12.4, and the stiffness against stretching is 169 GPa. A shear thickness vibration's k² is up to 0.5%, with the normal along (x, y, z) = (0.71, 0.00, 0.71).", "In a film that its substrate holds in the plane, the transverse coefficient e₃₁,f, which is the charge on its faces for a stretch in the plane, is up to 0.19 C/m² in size, with the film's normal along c. The harvesting figure e₃₁,f²/ε is up to 0.3 GPa, with the normal along c, where the film's relative permittivity is 12.4.", "In size, the largest longitudinal d is 1.7 pC/N, along (x, y, z) = (0.58, 0.58, 0.58). The largest voltage coefficient g of a plate with electrodes on its faces, which is d over the free crystal's permittivity, both along its normal, is 15.0 mV m/N, along (x, y, z) = (0.58, 0.58, 0.58). The largest shear coefficient of any cut is 2.9 pC/N in size, with the field along c, and the shear in the plane normal to the field. The crystal isn't polar, so an equal pressure on all sides gives no polarisation.", "The electrons' and the atoms' parts largely cancel, so e and the figures that follow from it are rough.", "The remaining notes are on the crystal's structure and ground state.", "An estimate puts this formula's other structure higher. It rests on a stored DFT result in the DFT code's r²SCAN+rVV10, shifted by a fit to the scale of the DFT code's r²SCAN. Only the shift depends on a structure that a learned potential relaxed."]}, "run_times": {"this_property": ["r²SCAN DFPT Γ-point phonons, permittivity and Born charges with their ground state (8 atoms, 5×5×5 k-mesh, 10×10×10 k-mesh for the field's response in a reduced basis): 4.3 min on 16 vCPUs (Intel Xeon).", "r²SCAN single point with Berry-phase polarisation, 5 runs (8 atoms, 6×6×6 k-mesh): 15 to 26 s each on 4 vCPUs (AMD EPYC), summing to 1.8 min.", "Together these used 76 vCPU-minutes."]}}